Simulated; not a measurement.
{"formula": "C7H3NO4Pb", "space_group": "P2_1/c", "property": "Bader charges", "method": {"name": "r²SCAN+rVV10, with Bader's analysis of the density", "program": "our DFT code", "known_error": "In our tests on over 100 crystals, our DFT code's and VASP's mean charges of an element differed by 0.01 e in the median, and by about 0.3 e at most, in perchlorates, where our DFT code's match a calculation with all the electrons."}, "notes": ["Sites are numbered by element in the order of the structure's list, and are given only where an element's atoms differ by 0.05 e or more.", "A Bader charge is not an oxidation state: in a salt it's usually smaller, and in an alloy it also counts how the atoms share the space.", "Our own script averages the atoms' charges, and gives any maximum of the density on a bond between two like atoms of a non-metal or metalloid to those atoms.", "The values leave out spin–orbit coupling.", "The remaining notes are on the crystal's structure and ground state.", "The gap in r²SCAN+rVV10 is typically 20 to 30% too narrow, by our tests."], "structure": {"cell": {"a": 11.535, "b": 4.436, "c": 14.106, "beta": 89.76}, "sites": [["Pb", "4e", 0.1066, 0.0257, 0.3588], ["C", "4e", 0.1123, 0.1556, 0.1237], ["C", "4e", 0.2223, 0.5241, 0.6326], ["C", "4e", 0.2716, 0.0666, 0.9603], ["C", "4e", 0.2986, 0.5583, 0.5565], ["C", "4e", 0.3398, 0.6975, 0.2312], ["C", "4e", 0.4002, 0.7204, 0.571], ["C", "4e", 0.4213, 0.6563, 0.1595], ["O", "4e", 0.0349, 0.1086, 0.1869], ["O", "4e", 0.1015, 0.1579, 0.5582], ["O", "4e", 0.1923, 0.5665, 0.4136], ["O", "4e", 0.3254, 0.21, 0.4303], ["N", "4e", 0.2426, 0.6451, 0.718], ["H", "4e", 0.3518, 0.6008, 0.301], ["H", "4e", 0.462, 0.7479, 0.014], ["H", "4e", 0.5002, 0.5316, 0.1727]], "relaxed_in": "r²SCAN+rVV10", "starting_structure": "a measured one from the Crystallography Open Database"}, "values": {"mean_charges_e": {"Pb": 1.53, "C": 0.65, "O": -1.26, "N": -1.32, "H": 0.1}, "charges_of_unlike_sites_e": {"C1": 1.72, "C2": 0.56, "C3": 1.76, "C4": -0.01, "C5": 0.54, "C6": 0.0, "C7": -0.02}, "mean_basin_volumes_Å3": {"Pb": 21.9, "C": 8.7, "O": 15.9, "N": 14.8, "H": 6.3}}, "ground_state": {"method": "r²SCAN+rVV10", "program": "our DFT code", "energy_above_hull_meV_per_atom": 205, "magnetic_order": "none"}, "run_times": {"this_property": ["Our DFT code, r²SCAN+rVV10 single point with Bader charges (64 atoms, 56 k-points): 41 s on 16 vCPUs (AMD EPYC)."]}}